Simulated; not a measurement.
{"material": "Pt5InAs", "space_group": "P4/mmm (123)", "method": "Plane-wave PAW DFT in our DFT code, on a perfect, fully ordered crystal, which may really be disordered, or stable only at another pressure or temperature. The main method, r²SCAN, relaxed it at 0 K within its space group, and searched its primitive cell for a lower electronic or magnetic state. Its Fermi surface is in r²SCAN, PBEsol, LAK (the meta-GGA of Lebeda, Aschebrock and Kümmel), HSE06 and r²SCAN with spin–orbit coupling, all from that structure and any moments, with no further search. Spin–orbit coupling is left out unless it's named. The interpolated bands were cut into sheets at a row of energies, for a thermal mean at 295 K, and Chambers's formula was summed over the electrons' semiclassical orbits on them, without magnetic breakdown. Except in any section on phonons, the scattering isn't calculated. Every state is assumed to have either the same mean free path λ or the same relaxation time, whose size then cancels from the weak-field Hall coefficient. In PBEsol the sheets are the program's coarser ones, since the run with the usual ones failed. The Hall tensors for assumed scattering in PBEsol, at 295 K, and any bands' parts of them, come instead from further runs, in which our own code summed the weak-field limit of Chambers's formula over the sheets' triangles, with no orbits. Those sheets were cut at the usual accuracy.", "definitions": "The Hall tensor R is that of E = (R B) × J, and is negative for electrons. Its mean is a third of its trace. The Hall density is 1/|eR|, from that mean, and counts the carriers only for a single round pocket. ρλ is the resistivity times an equal path, and its mean is that of the mean conductivity. The Hall mobility is the size of the mean R over the mean resistivity, so in an anisotropic metal it mixes directions. It's left out where the anisotropy is extreme, or puts it above the mobility for every choice of axes. The ballistic conductance is per area of the named plane. x lies along a, y in the plane of a and b, and z at right angles to both.", "tests": "Our tests, as shares of a Hall tensor's largest component (or of 0.5e-10 m³/C, if that is more), for assumed scattering: in the main method, finer meshes and sheets moved about 4,000 metals' tensors at 0 K by a median 0.3%, about one in 100 by over 10%, and the worst by 56%. Our own sum over the triangles stands in for the orbits where the usual sheets failed, where ρλ differs over tenfold between directions, or where the tensors at 0 and 295 K lie very far apart. In PBEsol, VASP with BoltzTraP2 repeated 131 cells of up to 8 atoms within a median 2.5% for equal paths and 5% for equal times, though a tenth were over about 20% off, and the worst 73%. The finer settings moved the mean transverse magnetoresistance at 100 T nm by a median 0.3% of itself and up to 20%, where it's over 0.001%. HSE06's k-mesh is twice as coarse as the others', and neither it nor the phonons' meshes were tested.", "lab_check": "Our Hall coefficients missed their lab check, which was fixed beforehand for equal paths. In 15 nonmagnetic compounds at room temperature, two of them silicides and none an aluminide, the main method's differed from the measured ones by a median 59%, with one sign wrong, and 5 of 14 elements' signs were wrong too. For equal times the compounds' differed by 57%, with no sign wrong. With the phonons' own scattering they differed by 39%, with no sign wrong, in the 14 that gave a value. Most of the measurements are of films or were read off figures, and three doubtful ones were left out. Other studies of three of our worst misses, which we looked for only afterwards, differ from those used by up to tenfold and lie nearer to ours, so these figures may overstate our errors up to twofold.", "series": ["Crystals in P4/mmm with 1 As, 1+4 Pt and 1 X in the primitive cell: Hall coefficients", "Crystals in P4/mmm with 1 In, 1+4 Pt and 1 X in the primitive cell: Hall coefficients"], "doubts": ["Some of these results are doubtful; see the notes after them."], "with_the_phonons'_scattering": "Its phonons weren't calculated, so its stability is unchecked too.", "Hall_coefficient_at_295_K_for_assumed_scattering_1e-10_m3_C": {"r²SCAN": {"equal_mean_free_paths": {"field along a": -2.3, "field along c": 15.3, "mean": 3.56}, "equal_relaxation_times": {"field along a": 13.0, "field along c": 5.06, "mean": 10.4}}, "PBEsol": {"equal_mean_free_paths": {"field along a": -2.69, "field along c": 17.0, "mean": 3.86}, "equal_relaxation_times": {"field along a": 13.1, "field along c": 4.09, "mean": 10.1}}, "LAK": {"equal_mean_free_paths": {"field along a": -2.29, "field along c": 12.3, "mean": 2.57}, "equal_relaxation_times": {"field along a": 12.8, "field along c": 6.16, "mean": 10.6}}, "HSE06": {"equal_mean_free_paths": {"field along a": -0.692, "field along c": -4.42, "mean": -1.94}, "equal_relaxation_times": {"field along a": 11.2, "field along c": 0.183, "mean": 7.5}}, "r²SCAN with spin–orbit coupling": {"equal_mean_free_paths": {"field along a": -1.85, "field along c": 1.33, "mean": -0.79}, "equal_relaxation_times": {"field along a": 14.2, "field along c": 2.0, "mean": 10.2}}}, "its_mean_for_equal_paths": {"sign": "The methods disagree on its sign.", "range_across_methods_1e-10_m3_C": 5.8, "as_percent_of_their_mean_size": 230.0, "equal_times_give_the_opposite_sign_in": ["HSE06", "r²SCAN with spin–orbit coupling"]}, "from_that_mean": {"r²SCAN": {"sign": "as of holes", "Hall_density_1e22_per_cm3": 1.76, "Hall_density_per_atom": 0.288, "Hall_mobility_for_each_nm_of_path_cm2_V_s": 0.859}, "PBEsol": {"sign": "as of holes", "Hall_density_1e22_per_cm3": 1.62, "Hall_density_per_atom": 0.265, "Hall_mobility_for_each_nm_of_path_cm2_V_s": 0.954}, "LAK": {"sign": "as of holes", "Hall_density_1e22_per_cm3": 2.43, "Hall_density_per_atom": 0.398, "Hall_mobility_for_each_nm_of_path_cm2_V_s": 0.636}}, "by_band_in_r²SCAN_for_equal_paths": {"about": "The bands near the Fermi level, upwards in energy, but for those with next to no part. Two that a screw axis sticks together on a face of the zone count as one.", "bands": [{"percent_of_the_conductivity": 0.8, "part_of_the_mean_Hall_coefficient_1e-10_m3_C": 1.05}, {"percent_of_the_conductivity": 2.3, "part_of_the_mean_Hall_coefficient_1e-10_m3_C": 2.38}, {"percent_of_the_conductivity": 47.2, "part_of_the_mean_Hall_coefficient_1e-10_m3_C": 11.3}, {"percent_of_the_conductivity": 49.6, "part_of_the_mean_Hall_coefficient_1e-10_m3_C": -11.2}, {"percent_of_the_conductivity": 0.0, "part_of_the_mean_Hall_coefficient_1e-10_m3_C": -0.05}]}, "magnetoresistance": {"about": "The rise of the resistivity in a field, in % and to no finer than 0.001, for equal paths. It depends only on the field times the path. A mean is over fields and currents along x, y and z. These values have no lab check.", "transverse_mean": {"r²SCAN": {"100 T nm": 1.6, "1000 T nm": 47.0}, "PBEsol": {"100 T nm": 1.6, "1000 T nm": 47.0}, "LAK": {"100 T nm": 1.5, "1000 T nm": 47.0}, "HSE06": {"100 T nm": 1.0, "1000 T nm": 42.0}, "r²SCAN with spin–orbit coupling": {"100 T nm": 1.1, "1000 T nm": 44.0}}, "longitudinal_mean": {"r²SCAN": {"100 T nm": 0.37, "1000 T nm": 12.0}, "PBEsol": {"100 T nm": 0.42, "1000 T nm": 12.0}, "LAK": {"100 T nm": 0.34, "1000 T nm": 12.0}, "HSE06": {"100 T nm": 0.29, "1000 T nm": 11.0}, "r²SCAN with spin–orbit coupling": {"100 T nm": 0.32, "1000 T nm": 13.0}}, "in_r²SCAN_at_100_T_nm": {"field along x": {"current along x": 0.48, "current along y": 1.6, "current along z": 1.1}, "field along y": {"current along x": 1.6, "current along y": 0.48, "current along z": 1.1}, "field along z": {"current along x": 2.1, "current along y": 2.1, "current along z": 0.15}}}, "Fermi_surface": {"r²SCAN": {"rho_lambda_1e-16_ohm_m2": {"along a": 48.7, "along c": 31.9, "mean": 41.4}, "mean_speed_1e5_m_s": 7.69, "ballistic_conductance_1e15_S_m2": {"(001)": 0.208, "(100)": 0.163, "(110)": 0.167, "(101)": 0.178, "(111)": 0.172}}, "PBEsol": {"rho_lambda_1e-16_ohm_m2": {"along a": 47.3, "along c": 31.4, "mean": 40.4}, "mean_speed_1e5_m_s": 7.08, "ballistic_conductance_1e15_S_m2": {"(001)": 0.209, "(100)": 0.166, "(110)": 0.171, "(101)": 0.183, "(111)": 0.177}}, "LAK": {"rho_lambda_1e-16_ohm_m2": {"along a": 47.1, "along c": 31.5, "mean": 40.4}, "mean_speed_1e5_m_s": 7.91, "ballistic_conductance_1e15_S_m2": {"(001)": 0.211, "(100)": 0.168, "(110)": 0.172, "(101)": 0.182, "(111)": 0.177}}, "HSE06": {"rho_lambda_1e-16_ohm_m2": {"along a": 55.0, "along c": 34.8, "mean": 46.1}, "mean_speed_1e5_m_s": 9.43, "ballistic_conductance_1e15_S_m2": {"(001)": 0.194, "(100)": 0.147, "(110)": 0.149, "(101)": 0.159, "(111)": 0.152}}, "r²SCAN with spin–orbit coupling": {"rho_lambda_1e-16_ohm_m2": {"along a": 52.3, "along c": 31.8, "mean": 43.0}, "mean_speed_1e5_m_s": 7.21, "ballistic_conductance_1e15_S_m2": {"(001)": 0.207, "(100)": 0.154, "(110)": 0.157, "(101)": 0.171, "(111)": 0.163}}}, "at_0_K": {"Hall_coefficient_1e-10_m3_C": {"r²SCAN": {"equal_mean_free_paths": {"field along a": -2.79, "field along c": 22.3, "mean": 5.59}, "equal_relaxation_times": {"field along a": 13.7, "field along c": 5.09, "mean": 10.9}}, "PBEsol": {"equal_mean_free_paths": {"field along a": -2.59, "field along c": 13.6, "mean": 2.82}, "equal_relaxation_times": {"field along a": 13.5, "field along c": 3.17, "mean": 10.1}}, "LAK": {"equal_mean_free_paths": {"field along a": -2.17, "field along c": 5.27, "mean": 0.315}, "equal_relaxation_times": {"field along a": 13.0, "field along c": 5.85, "mean": 10.6}}, "HSE06": {"equal_mean_free_paths": {"field along a": -0.605, "field along c": -5.41, "mean": -2.21}, "equal_relaxation_times": {"field along a": 11.2, "field along c": -0.12, "mean": 7.43}}, "r²SCAN with spin–orbit coupling": {"equal_mean_free_paths": {"field along a": -1.72, "field along c": -1.91, "mean": -1.78}, "equal_relaxation_times": {"field along a": 14.6, "field along c": 1.97, "mean": 10.4}}}, "largest_change_of_a_component_with_finer_meshes_and_sheets_in_r²SCAN": {"equal_mean_free_paths": {"1e-10_m3_C": 0.1, "percent_of_the_largest_component": 0.5}, "equal_relaxation_times": {"1e-10_m3_C": 0.037, "percent_of_the_largest_component": 0.3}}}, "copper_calculated_likewise": {"Hall_coefficient_at_295_K_1e-10_m3_C": {"with_the_phonons'_scattering": {"r²SCAN": -0.399, "PBEsol": -0.389, "RPBE": -0.477}, "equal_mean_free_paths": {"r²SCAN": -0.357, "PBEsol": -0.358, "LAK": -0.35, "HSE06": -0.375}, "equal_relaxation_times": {"r²SCAN": -0.452, "PBEsol": -0.453, "LAK": -0.444, "HSE06": -0.472}}, "transverse_magnetoresistance_at_100_T_nm_percent": {"r²SCAN": 0.027, "PBEsol": 0.027, "LAK": 0.027, "HSE06": 0.028}}, "structure_in_r²SCAN": {"conventional_cell": {"lengths_A": [4.0214, 4.0214, 7.1042], "angles_deg": [90.0, 90.0, 90.0]}, "primitive_vectors_A": [[4.0214, 0.0, 0.0], [0.0, 4.0214, 0.0], [0.0, 0.0, 7.1042]], "fractional_sites": [["Pt", 0.0, 0.0, 0.0], ["Pt", 0.0, 0.5, 0.2857], ["Pt", 0.5, 0.0, 0.2857], ["Pt", 0.0, 0.5, 0.7143], ["Pt", 0.5, 0.0, 0.7143], ["In", 0.5, 0.5, 0.0], ["As", 0.0, 0.0, 0.5]]}, "notes_on_the_results": {"doubts": ["For a field along at least one axis, the Hall coefficient's sign depends on the scattering.", "In r²SCAN its bands' parts of the mean Hall coefficient for equal paths nearly cancel, so unequal scattering could change even its sign."]}, "run_times": ["r²SCAN relaxation of the crystal, with a search for lower electronic states, in our DFT code (7 atoms): 177 s on 32 vCPUs (Intel Xeon).", "r²SCAN Fermi sheets at 295 K, with their orbits in a magnetic field, in our DFT code (7 atoms): 228 s on 16 vCPUs (Intel Xeon).", "r²SCAN Fermi sheets at 0 K, with their orbits in a magnetic field, in our DFT code, 2 runs (7 atoms): 23 to 45 s each on 16 vCPUs (Intel Xeon).", "PBEsol Fermi sheets at 295 K, with their orbits in a magnetic field, in our DFT code, in which at least one calculation stopped for want of memory: 44 s on 16 vCPUs (AMD EPYC).", "PBEsol Fermi sheets at 295 K, with their orbits in a magnetic field, in our DFT code (7 atoms): 84 s on 16 vCPUs (Intel Xeon).", "PBEsol Fermi sheets at 0 K, with their orbits in a magnetic field, in our DFT code (7 atoms): 38 s on 16 vCPUs (Intel Xeon).", "LAK Fermi sheets at 295 K, with their orbits in a magnetic field, in our DFT code (7 atoms): 156 s on 16 vCPUs (Intel Xeon).", "LAK Fermi sheets at 0 K, with their orbits in a magnetic field, in our DFT code (7 atoms): 47 s on 16 vCPUs (Intel Xeon).", "HSE06 Fermi sheets at 295 K, with their orbits in a magnetic field, in our DFT code (7 atoms): 147 s on 16 vCPUs (Intel Xeon).", "HSE06 Fermi sheets at 0 K, with their orbits in a magnetic field, in our DFT code (7 atoms): 56 s on 16 vCPUs (AMD EPYC 9755).", "r²SCAN with spin–orbit coupling Fermi sheets at 295 K, with their orbits in a magnetic field, in our DFT code (7 atoms): 89 s on 16 vCPUs (AMD EPYC).", "r²SCAN with spin–orbit coupling Fermi sheets at 0 K, with their orbits in a magnetic field, in our DFT code (7 atoms): 78 s on 16 vCPUs (Intel Xeon).", "PBEsol Fermi sheets at 295 K, for the sum over their triangles, in our DFT code (7 atoms): 314 s on 16 vCPUs (Intel Xeon)."]}